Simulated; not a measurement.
{"fragment": "SiBr", "formula": "SiBr", "face": "HfSi(210)", "about": "Part of a network of reactions for the thermal atomic layer deposition of HfSi on itself. The slab was cut from the crystal at rev-vdW-DF2's lattice (a = 6.878, b = 3.778, c = 5.234 Å), and is 6.0 Å thick, with its lowest 42% of atoms held and Si outermost. In rev-vdW-DF2 it had the lowest surface energy of 39 endings of 9 low-index faces that aren't polar, each in its smallest cell, at chemical potentials midway between those of the film's equilibria with its two neighbouring solids. In rev-vdW-DF2's tests of this slab with Cl, CO and an adatom, a finer k-mesh than the energies' moved an energy of adsorption by up to 0.004 eV (0.2%), a wider cell (where the site was the same) by 0.009 eV (0.5%), and more held layers by 0.07 eV (4.1%), where the percentages are of those energies' mean size.", "method": "Plane-wave PAW DFT. rev-vdW-DF2 made the structures and vibrations, from starts that learned potentials proposed, and r²SCAN+rVV10, optB88-vdW and RPBE are single points on those structures. optB88-vdW is close kin to rev-vdW-DF2, so their agreement shows little, and RPBE has no dispersion, so it binds large fragments too weakly. A star marks what is adsorbed. Each fragment is alone in its cell on a clean face, where a film that grows is crowded and rough. Energies are electronic, with no zero-point energy unless they say so. The slab is Hf24Si24, with its lowest 20 atoms held, in a cell of 1.07 nm² by 22.5 Å, with a dipole correction. Its k-mesh is 2×2 shifted for structures and 3×3 for energies, which are extrapolated from a Gaussian smearing of 0.2 eV. Each energy had a search for lower electronic states. rev-vdW-DF2's also tested for a magnet, and the other methods have spin only where it found one. Free molecules and solids were relaxed in rev-vdW-DF2 too, in cells and meshes of their own, and each method has one cutoff for them and the slab. Atoms count as bonded within 1.22 times the sum of their covalent radii plus 0.1 Å, and hollows of different stacking aren't told apart. Wavenumbers are with the slab held still, so by the reduced mass the stretch of a bond to one of its atoms is too low, by up to about half where that atom is much the lighter.", "search": "The learned potential PET-MAD relaxed 40 starts, which were made by docking it at random sites. It then tried 16 changes to the lowest. Another learned potential relaxed 48 more starts. DFT relaxed 5 of the proposed structures.", "known_errors": ["Against 9 binding energies of H, O and small molecules on Ru, Rh and Ir, derived from measurements, the mean absolute error was 0.33 eV (29% of the mean size) in rev-vdW-DF2, 0.49 (43%) in r²SCAN+rVV10, 0.33 (29%) in optB88-vdW and 0.29 (25%) in RPBE. In rev-vdW-DF2, all of them were too strong. RPBE's error is mostly that of NH₃ and two alkanes, which it binds too weakly or not at all. In rev-vdW-DF2, 7 differences between them of over 0.2 eV (0.61 on average) were 25% off, and 100% had the right sign. So rev-vdW-DF2 missed our pass mark (0.2 eV and 25%, with differences under 50% off and 85% right in sign). Trends between faces are barely tested. No measured case had a halogen, a precursor or a large ligand, or was on Mo or a compound.", "A random 75 early fragments were searched again, about three times as hard and from another seed. In rev-vdW-DF2 that found a state over 0.1 eV lower (3% of a mean formation energy) in 6 of them, by at most 0.8 eV. The larger ones among them had had about 50 to 65 starts on PET-MAD, where later ones have 112."], "first_starts_that_became_something_else_on_PET-MAD": {"Br* + Si*": 16}, "formation_energy_eV": {"reaction": "SiH4(g) + HBr(g) → SiBr* + 2.5 H2(g)", "rev-vdW-DF2": -1.5, "r²SCAN+rVV10": -1.36, "optB88-vdW": -1.47, "RPBE": -0.83, "range": "0.67 eV, 52% of their mean size (0.14 eV without RPBE)", "signs": "agree"}, "in_rev-vdW-DF2": {"bonded": "Si to 2 Hf and 1 Si; Br to 1 Hf", "bonds_to_the_slab_Å": {"Si1–Si(s)": [2.38], "Si1–Hf(s)": [2.71, 3.12], "Br2–Hf(s)": [2.66]}, "own_bonds_Å": {"Si1–Br2": 2.5}, "bader_charge_e": -0.5, "bader_charges_e": {"Si1": 0.06, "Br2": -0.57}, "work_function_eV": {"clean": 4.4, "with_it": 4.62}, "d_band_centre_of_the_bonded_atoms_when_clean_eV": 1.42, "largest_move_of_a_slab_atom_Å": 0.2, "wavenumbers_cm-1": "48 77 129 170 235 269", "poses_and_their_eV_above_it_on_the_structures_mesh": [["Si to 2 Hf and 1 Si; Br to 1 Hf", 0.0], ["Si to 3 Hf and 1 Si; Br to 1 Hf", 0.08], ["Si to 2 Hf and 1 Si; Br to 1 Hf", 0.09], ["Si to 2 Hf and 1 Si; Br to 1 Hf", 0.19]], "structure_Å": "Si1 0.00 0.00 1.58; Br2 -1.31 -1.98 2.37; Hf(s) -0.55 1.03 -0.86; Hf(s) -1.18 -2.20 -0.28; Si(s) 1.37 -1.21 0.05"}, "doubts": ["Some of these results are doubtful; see the notes after them."], "notes_on_the_results": {"doubts": ["In DFT 1 of its 5 starts didn't stay whole, and the lowest of those became Br* + Si*, so this minimum may be a high and short-lived one, whose energy is no guide to how strongly the face binds it."]}, "run_times": ["a search for a fragment's poses with the learned potential PET-MAD (50 atoms): 83 s on 16 vCPUs (AMD EPYC).", "relaxations with a learned potential, and not DFT (50 atoms): 3 s on one shared H100.", "rev-vdW-DF2 relaxation of a slab, 6 runs (48 to 50 atoms): 45 to 146 s each on 16 vCPUs (AMD EPYC, Intel Xeon).", "rev-vdW-DF2 single point on a slab, with a search for lower electronic states, 4 runs (48 to 50 atoms): 25 to 377 s each on 16 vCPUs (AMD EPYC, Intel Xeon).", "r²SCAN+rVV10 single point on a slab, with a search for lower electronic states, 2 runs (48 to 50 atoms): 90 to 294 s each on 16 vCPUs (AMD EPYC, Intel Xeon).", "optB88-vdW single point on a slab, with a search for lower electronic states, 2 runs (48 to 50 atoms): 49 to 50 s each on 16 vCPUs (AMD EPYC, Intel Xeon).", "RPBE single point on a slab, with a search for lower electronic states, 2 runs (48 to 50 atoms): 24 to 27 s each on 16 vCPUs (AMD EPYC).", "rev-vdW-DF2 force constants of an adsorbate by finite differences in the DFT code (50 atoms): 152 s on 16 vCPUs (Intel Xeon)."]}